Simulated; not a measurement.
{"formula": "YMgZn", "space_group": "P-62m", "property": "surface energy and work function", "of": {"face": "(1 1 -2 0)", "terminations": ["2 Mg, with 3 Zn at 0.93 Å beneath it as cut", "Mg, with 2 Y at 0.30 Å beneath it as cut"]}, "method": {"name": "r²SCAN on a slab", "program": "dft", "known_error": "In our r²SCAN tests, work functions were 0.2 eV too low on average and up to 0.7 (37 faces of 16 crystals), and five elements' mean surface energies within 21% of measurement; compounds' are untested."}, "notes": ["The surface stress is rough: in our test on one face of a metal, it went from 0.8 to 1.9 N/m with the mesh and the thickness.", "The cut breaks 18.6 Y–Mg (3.29 to 3.41 Å), 9.3 Y–Zn (3.07 to 3.14 Å) and 7.4 Mg–Zn (2.92 Å) bonds per nm², for the two new faces together.", "The slab's two sides differ, so its energy and stress are their means, and any pair of numbers is in the order of the terminations.", "The slab is bare and stoichiometric. A learned potential (PET-OMat) chose its cut and starting positions, from which r²SCAN relaxed it, with its middle held. A reconstruction may have been missed, and no other thickness was tried."], "values": {"mean_surface_energy_J_per_m2": 1.16, "work_function_eV": [3.64, 3.22], "mean_tensile_surface_stress_averaged_over_directions_N_per_m": 0.9, "outer_atoms_move_out_from_slab_middle_A": [{"Mg": -0.03}, {"Mg": -0.03}]}, "structure": {"cell": {"a": 7.584, "c": 4.088}, "sites": [["Y", "3f", 0.4134, 0, 0], ["Mg", "3g", 0.7541, 0, 0.5], ["Zn", "1a", 0, 0, 0], ["Zn", "2d", "1/3", "2/3", 0.5]], "relaxed_in": "r²SCAN", "starting_structure": "a calculated one from the Materials Project", "slab": {"atoms": 27, "thickness_A": 11.4, "surface_cell": {"a": 4.09, "b": 13.14, "gamma": 90.0}}}, "ground_state": {"method": "r²SCAN", "program": "dft", "energy_above_hull_meV_per_atom": 0, "magnetic_order": "none"}, "notes_on_the_results": {"notes": ["Another cut of this face gives 1.22 J/m², as the mean of its two sides."]}, "run_times": {"this_property": ["The learned potential PET-OMat, first guess at the structure, which DFT may not use (9 atoms): 9 s on 4 vCPUs (Intel Xeon).", "The learned potential PET-OMat, screening and relaxations of candidate slabs, 4 runs (at most 112 atoms): from 22 s (1 face) to 2.5 min (10 faces) on 16 vCPUs, summing to 4.5 min.", "r²SCAN relaxation in a fixed cell, 6 runs (cell with vacuum): from 25 s (18 atoms, 45 k-points, 3 steps) to 2.8 min (54 atoms, 18 k-points, 4 steps) on 16 vCPUs (AMD EPYC), summing to 5.4 min.", "r²SCAN single point, 7 runs: from 29 s (27 atoms, 64 k-points, cell with vacuum) to 2.8 min (54 atoms, 42 k-points, cell with vacuum) on 16 vCPUs (AMD EPYC), summing to 7.1 min.", "r²SCAN single point, 3 runs (9 atoms): from 34 s (1,024 k-points) to 2.0 min (1,260 k-points) on 4 vCPUs (AMD EPYC), summing to 4.4 min.", "Together these used 4.8 vCPU-hours.", "These runs were for 6 cuts of its faces together."]}}